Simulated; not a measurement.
{"material": "amorphous Si₇₄Te₂₆ oxide", "nominal_atomic_percent": {"O": 66.67, "Si": 24.67, "Te": 8.67}, "how_its_cells_were_made": "The learned potential PET-MAD-S 1.6 cooled 6 melts of about 102 atoms (starting temperature 4000 to 4400 K) at 89 to 96 K/ps, with its pressure corrected to DFT's, to 45% of their starting temperature, and then to 300 K in a few ps. VASP, in r²SCAN+rVV10 without spin, then relaxed each glass's atoms and volume at 0 K. Springs kept the hot anions from pairing. So fast a quench leaves more disorder than a real glass has, and the composition may really crystallise or unmix.", "cell": "Number 6 of 6. One cell's values scatter about the glass's.", "atoms_in_the_cell": {"O": 68, "Si": 25, "Te": 9}, "structure": {"method": "A learned potential's quench, last relaxed in r²SCAN+rVV10 by our DFT code.", "cubic_cell_side_angstrom": 11.388, "positions_angstrom": {"O": [[6.0, 6.85, 6.05], [1.05, 8.25, 11.13], [1.31, 7.81, 7.95], [6.57, 5.83, 3.56], [1.14, 5.51, 6.79], [0.22, 5.79, 9.27], [6.52, 3.71, 10.86], [6.4, 4.04, 6.8], [4.74, 9.26, 0.05], [4.43, 4.27, 4.44], [5.7, 0.21, 0.95], [3.06, 0.5, 10.33], [1.25, 0.45, 8.5], [7.46, 10.83, 4.03], [5.27, 0.61, 5.53], [5.77, 3.62, 2.06], [3.59, 7.25, 1.08], [4.28, 5.25, 11.0], [10.93, 8.49, 3.78], [8.66, 1.3, 5.58], [1.73, 5.71, 0.14], [5.1, 8.76, 2.71], [9.92, 9.05, 0.24], [3.59, 6.81, 4.94], [2.85, 0.93, 1.46], [1.5, 11.35, 3.36], [1.76, 4.46, 4.33], [8.23, 7.61, 10.15], [8.09, 5.55, 8.16], [10.99, 3.52, 5.59], [10.95, 2.17, 1.44], [8.68, 4.67, 5.63], [7.85, 1.33, 10.5], [8.66, 3.0, 7.64], [7.29, 9.49, 0.43], [9.76, 3.83, 3.3], [5.86, 9.23, 5.27], [3.86, 0.35, 7.8], [2.55, 0.92, 5.61], [10.95, 6.47, 1.88], [6.18, 10.75, 9.82], [8.7, 10.28, 9.72], [10.13, 10.97, 4.19], [10.02, 9.32, 6.17], [0.64, 10.86, 0.92], [3.21, 7.2, 9.76], [2.72, 9.7, 8.97], [1.7, 2.66, 11.28], [7.7, 0.57, 7.94], [0.94, 10.11, 5.48], [4.82, 3.69, 8.94], [8.84, 1.42, 2.95], [8.12, 8.35, 7.64], [8.58, 3.19, 1.07], [4.14, 2.68, 6.68], [10.29, 1.0, 7.69], [1.61, 7.0, 3.45], [2.8, 9.67, 1.77], [10.98, 1.82, 10.11], [4.13, 5.32, 7.1], [3.49, 10.08, 4.68], [8.47, 7.35, 5.3], [0.66, 3.01, 7.99], [4.26, 2.6, 11.28], [10.93, 4.25, 11.36], [3.91, 7.9, 7.37], [10.69, 5.98, 4.45], [10.33, 6.92, 7.21]], "Si": [[2.74, 11.3, 8.86], [7.59, 0.1, 9.48], [5.92, 10.35, 0.02], [10.89, 9.71, 4.85], [2.79, 8.15, 8.52], [4.89, 3.92, 7.36], [8.72, 0.39, 4.21], [4.93, 3.87, 10.54], [4.38, 6.74, 6.34], [2.97, 1.67, 0.04], [9.6, 2.65, 2.21], [3.16, 6.41, 11.16], [0.38, 6.49, 7.86], [8.5, 9.12, 10.85], [4.09, 8.74, 1.46], [0.09, 2.74, 11.38], [9.3, 7.95, 6.54], [10.05, 4.54, 4.71], [0.11, 1.61, 8.57], [3.99, 1.1, 6.38], [2.15, 10.94, 4.79], [8.83, 1.45, 7.17], [11.39, 6.97, 3.34], [1.98, 11.03, 1.87], [7.98, 4.32, 7.04]], "Te": [[6.17, 3.98, 3.81], [11.27, 6.13, 11.26], [1.36, 3.71, 6.24], [7.16, 7.13, 8.65], [6.78, 7.68, 4.38], [5.35, 10.62, 4.06], [2.99, 5.63, 3.55], [6.95, 2.23, 0.66], [0.14, 9.78, 10.83]]}}, "density": {"method": "The volume that VASP's r²SCAN+rVV10 gave after the learned potential's quench.", "known_error": "It was 4% from the measured density (root mean square) in 45 oxide glasses and dense films.", "g_per_cm3": 3.3}, "thermal_conductivity": {"method": "Calculated by the harmonic theory of Allen and Feldman, in r²SCAN+rVV10 without spin, by our plane-wave PAW DFT code. That relaxed the cell's atoms again at its volume, to 0.003 eV/Å, and found its force constants by perturbation theory, at 500 eV and Γ. They were interpolated to 4×4×4 wavevectors, with the long-ranged forces of the Born charges. A mode's diffusivity sums its couplings to the others by the heat flux, and we gave that sum's delta function a Gaussian's standard deviation of 1.3 meV, which is four spacings of the lower half of the modes. The modes have Bose–Einstein statistics, and the structure is frozen at every temperature. Anharmonicity, the long free paths of sound waves, any electrons' heat and a film's interfaces are left out.", "known_error": "It usually reads low, and it failed its check on films. For about 55 bulk oxide glasses at room temperature, it gave a median 0.8 of the measured value, and 0.65 to 1.1 for eight in ten. About a quarter of those were measured as diffusivities, which we multiplied by our own heat capacities. For 19 oxide and nitride films the median was 0.8 too, but that range was 0.5 to 1.6, and it predicted the changes between one laboratory's films no better than assuming none. In–Zn and In–Ga–Zn oxides read 0.45 to 0.75, and no oxide of Hf or Zr could be checked. Other temperatures are nearly unchecked, and the cold values can be much lower still, as Si₃N₄'s was at 100 K.", "at_300_k_w_per_m_k": 0.774, "along_x_y_and_z_at_300_k_w_per_m_k": [0.669, 0.882, 0.769], "by_temperature_w_per_m_k": {"100 K": 0.425, "150 K": 0.563, "200 K": 0.657, "250 K": 0.724, "300 K": 0.774, "400 K": 0.842, "500 K": 0.885, "600 K": 0.913}}, "dielectric_response": {"method": "Perturbation theory in r²SCAN+rVV10 by our DFT code, on a shifted 2×2×2 mesh, with the ions' part from the harmonic modes at Γ. One soft mode can dominate that part in a cell.", "known_error": "These weren't themselves checked against measurements. In 356 oxide cells both constants were a median 2% above those of a method in VASP, whose static constant erred by about 25% against measured oxides. That one was 1.6 to 1.8 times too high for five of nine films with much La or Zr, and only 0.4 to 0.6 of the four highest measured constants, those of Nb₂O₅, SrTa₂O₆, LaLuO₃ and a bismuth borate.", "electronic_dielectric_constant": 2.79, "static_dielectric_constant": 7.26, "mean_born_charges_e": {"O": -1.79, "Si": 3.47, "Te": 3.91}}, "run_times": ["r²SCAN+rVV10 relaxation, perturbation theory with a field and Allen–Feldman sums in our DFT code (102 atoms): 602 s on 16 vCPUs (AMD EPYC)."]}